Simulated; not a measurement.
{"formula": "BaHfF6", "space_group": "Cmme", "property": "point defect", "of": {"defect": "F vacancy", "site": ["F", "16o", 0.1922, 0.1259, 0.7525]}, "method": {"name": "r²SCAN supercell at one k-point, searched from several starting structures in PBEsol, corrected for its size, and set against HSE06's band edges", "program": "VASP 6.6.1, with our DFT code for the band edges and the permittivity, and pydefect 0.10.1 for the correction", "known_error": "Seven anion vacancies' levels were 0.6 eV from measured ones on average; formation energies were 0.5 eV off for Schottky and Frenkel pairs, nearly all in halides, and a like calculation of neutral oxygen vacancies was 0.8 eV off."}, "notes": ["The remaining notes are on the crystal's structure and ground state.", "The gap of a halide in r²SCAN is typically 25 to 35% too narrow, by our tests.", "With spin–orbit coupling a gap in r²SCAN is usually too narrow, so it needn't be nearer the real one than the gap without."], "caution": "Some of these results are doubtful; see the notes after them.", "values": {"host_band_gap_eV": 9.53, "stable_charges": [1, 0, -1], "further_charges_may_be_stable": true, "transition_levels": [{"charges": "+1/0", "above_valence_band_eV": 8.13, "below_conduction_band_eV": 1.4}, {"charges": "0/-1", "above_valence_band_eV": 8.42, "below_conduction_band_eV": 1.11}], "formation_energy_with_fermi_level_at_valence_band_top_eV": {"+1": -6.48, "0": 1.65, "-1": 10.07}, "formation_energy_with_fermi_level_in_mid_gap_eV": -1.71, "growth_for_these_energies": {"favours_the_defect": "most", "chemical_potentials_from_elements_at_0_K_eV": {"F": -5.09}, "in_equilibrium_with": ["elemental Hf", "solid HfF₄ (structure by analogy)"]}, "opposite_growth": {"chemical_potentials_from_elements_at_0_K_eV": {"F": -1.09}, "in_equilibrium_with": ["F₂ gas at 1000 K and 1 bar"], "adds_to_formation_energy_eV": 4.0}, "unpaired_electrons": {"+1": 0, "0": 1, "-1": 0}, "capture_of_a_carrier": {"charge_before": 0, "captures": "hole", "zero_phonon_line_eV": 8.13, "relaxation_energy_eV": 2.72, "mean_phonon_energy_meV": null, "huang_rhys_factor": null, "classical_barrier_to_nonradiative_capture_eV": null, "emission_peak_if_radiative_eV": 5.41, "emission_width_at_300_K_eV": 0.93}}, "structure": {"cell": {"a": 7.578, "b": 11.487, "c": 5.459}, "sites": [["Ba", "4g", 0, 0.25, 0.4375], ["Hf", "4a", 0.25, 0, 0], ["F", "8m", 0, 0.0656, 0.1571], ["F", "16o", 0.1922, 0.1259, 0.7525]], "relaxed_in": "r²SCAN", "starting_structure": "a calculated one from the Materials Project"}, "ground_state": {"method": "r²SCAN", "program": "our DFT code", "energy_above_hull_meV_per_atom": 9, "magnetic_order": "none"}, "notes_on_the_results": {"notes": ["Charges from +1 to −1 were calculated, in a supercell of 96 atoms whose images lie 10.9 Å apart. There, at one mean-value k-point, away from Γ, VASP relaxed seven defect structures with PBEsol, and then, with r²SCAN, the best at each charge that the defect held. A relaxation stops, often at its first step in the second functional, once it is predicted to gain under 4 meV more in the first or 8 meV in the second, and that gain is counted. One that runs out of steps may have up to 50 meV left. The size correction (after Kumagai and Oba) uses a static permittivity of 8.2 to 13.3 by axis. Of two sites it is on the one that is lowest at a charge of +1, by 0.02 eV in PBEsol. Its other charges were started only there, and on another site its levels may differ.", "Aligned by the mean electrostatic potential, HSE06's valence-band top lies 1.04 eV below r²SCAN's, and its conduction-band bottom 0.51 eV above r²SCAN's, whose gap is 7.98 eV with the supercell's settings. These values leave out spin–orbit coupling, which narrows the ground state's gap by 0.13 eV. Unless it is said below, a deep level stays put while those edges move, so its depth changes by that edge's shift.", "At a charge of +1, one F atom nearby moves 2.2 Å, into the empty site (so that the vacancy is then on that atom's site), and then has 1 Hf at 2.00 Å and 1 Ba at 2.73 Å. At a charge of 0, with one unpaired electron and 74% of the atoms' spin on one Hf, its nearest Hf (at first 2.03 Å away) moves by under 0.05 Å on average. At a charge of −1, its nearest Hf (at first 2.03 Å away) moves about 0.1 Å inwards.", "At a charge of 0 the defect can capture a hole from the valence-band top, which frees 8.13 eV. The atoms then rearrange, by 11.1 amu^½ Å in mass-weighted distance, and give 2.72 eV to phonons, so the emission peaks at 5.41 eV. Of that relaxation, 0.58 eV is the correction for the cell's size, mostly for the ions' polarisation beyond it. The motion and its forces are only those within the cell. An atom moves by 1.5 Å or more, so that distance is too long if a like site lies nearer. By the forces that set off that motion, the phonons' mean energy is 30 meV, and so the Huang–Rhys factor is 89. That makes the band 0.68 eV wide at half its height in the cold, and 0.93 eV at 300 K. The two states' parabolas cross 2.7 eV up, which is the classical barrier to capture without light. Any error in HSE06's gap passes into these energies. One pair of parabolas doesn't describe so long a move, so the phonons' energy, the Huang–Rhys factor and the barrier can't be trusted. The hole is taken from its band's edge, though by this method it first traps itself in this crystal, by 2.17 eV, which would lower the zero-phonon line by as much. In our tests in GaN, this method's emission peaks were 0.15 to 0.9 eV too low.", "A separate search, for the crystal's doping limits, found this defect lower, with a formation energy at the valence-band top of 9.25 eV at a charge of −1, though perhaps on another site. So a stable charge or a level may be missing or wrong here.", "F₂ is taken as no richer than at 1000 K and 1 bar, and all else is at 0 K. With the Fermi level less than 6.48 eV above the valence-band top its energy is below zero, so it would form until it had pushed the Fermi level back.", "By this method, the last electron at a charge of −1 is bound hardly more deeply, if at all, than one that traps itself in the perfect crystal, which gains 1.53 eV with its self-interaction avoided. So it may belong or pass to the host, and that charge may not be stable. At a charge of +1 the vacancy has moved from the site that is named to a neighbouring one, which may be of another kind. Only the nearest neighbours are listed, so longer bonds may be left out. HSE06 often makes so wide a gap too narrow, by a few tenths of an eV or, in the widest, by over 2 eV, so levels may lie further from one edge or both than is given, and one just inside the true gap may be missed. The edges' error also passes into the formation energies of charged states, and of those with a shallow or localised carrier.", "The remaining notes are on the crystal's structure and ground state.", "The crystal lies 9 meV per atom above another structure of this formula, one built by analogy with a form of BaZrF₆, in space group P2_1/c."]}, "run_times": {"this_property": ["Our DFT code, r²SCAN single point (16 atoms, 48 k-points): 10 s on 4 vCPUs (AMD EPYC).", "Our DFT code, HSE06 single point with band energies (16 atoms, 36 k-points, bands at 4 k-points): 68 s on 16 vCPUs (AMD EPYC).", "Our DFT code, r²SCAN single point with band energies (16 atoms, 90 k-points, bands at 4 k-points): 14 s on 4 vCPUs (AMD EPYC).", "Our DFT code, r²SCAN DFPT Γ-point phonons, permittivity and Born charges with their ground state (16 atoms, 48 k-points, further k-points of its own for the field's response): 31 s on 16 vCPUs (AMD EPYC).", "pydefect, finite-size charge corrections, 8 runs: 2 to 3 s each on 4 vCPUs, summing to 19 s.", "Its runs, timed or not, include those on the perfect crystal, and any on an element, but not those behind its hull of competing phases."]}}